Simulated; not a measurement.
{"formula": "Cu3MgFe2O8", "space_group": "R-3m", "property": "band gap", "method": {"name": "HSE06, without phonons or spin–orbit coupling", "program": "The DFT code, with its own PAW data", "known_error": "In our tests on 44 magnetic insulators of 3d metals, HSE06 missed the measured gap, mostly an edge of absorption, by 0.7 eV on average, and was usually too wide."}, "notes": ["HSE06 can hold up moments and open a false gap in a compound that is really a metal, as many with one d electron or a mixed valence are.", "The remaining notes are on the crystal's structure and ground state.", "r²SCAN binds monovalent Cu in oxides too weakly against divalent Cu and the metal, by about 0.1 eV for each Cu atom in our test against measurement. So it makes Cu₂O unstable against CuO and Cu, though the real one is stable.", "r²SCAN+U can choose the wrong magnetic order, or give one to a crystal that really has none."], "caution": "The crystal's structure or ground state is in some doubt; see the notes after the results.", "values": {"band_gap_eV": 0.14, "gap_type": null, "least_direct_gap_eV": null, "sizes_of_the_largest_moments_within_atomic_spheres_μB": {"Fe": 3.93, "Cu": 1.03, "O": 0.15}}, "structure": {"cell": {"a": 5.864, "c": 14.327}, "sites": [["Cu", "9d", 0.5, 0, 0.5], ["Mg", "3a", 0, 0, 0], ["Fe", "6c", 0, 0, 0.3794], ["O", "6c", 0, 0, 0.2479], ["O", "18h", 0.158, 0.842, 0.089]], "relaxed_in": "r²SCAN+U (U = 2.5 eV on Fe)", "starting_structure": "a calculated one, made by putting other elements into a structure from the Materials Project or the Crystallography Open Database and relaxing it with the learned potential PET-OMat"}, "ground_state": {"method": "r²SCAN+U", "program": "dft", "energy_above_hull_meV_per_atom": 21, "band_gap_eV": 0.0, "magnetic_order": "ferrimagnetic"}, "notes_on_the_results": {"notes": ["By itself the majority spin has a gap of 0.14 eV, and the minority spin one of 3.30.", "The band edges were sought over the whole zone, but the least direct gap wasn't.", "HSE06's state is the lowest that the DFT code found in a search among other orbitals, spin states and valences, in the ground state's cell and magnetic order.", "It lies 8.3 meV per atom below the state that HSE06 reaches without a search, which has no gap.", "Atoms of Cu whose moments are alike in size in r²SCAN+U, at about 0.85 μB, have from 0.74 to 1.03 μB in it.", "Its electrons have less symmetry than the structure, which wasn't relaxed in that state.", "A distortion would probably widen the gap.", "The search can miss a lower state, and doesn't try orders of the charges or orbitals that need a larger cell.", "The gap is from a k-mesh of 125 points, and changes by under 1% on one of 343.", "The remaining notes are on the crystal's structure and ground state.", "The crystal comes out as a metal with its U, which suits insulators: a U favours moments, and an order of charges or orbitals that would open a gap can be missed."]}, "run_times": {"this_property": ["HSE06 single point (14 atoms, 5×5×5 k-mesh, spin-polarised): 1.9 min on 16 vCPUs (Intel Xeon).", "HSE06 search for a lower state of the electrons (14 atoms, 5×5×5 k-mesh, spin-polarised): 45 min on 16 vCPUs (Intel Xeon).", "HSE06 single point with a search for the band edges (14 atoms, 5×5×5 k-mesh, spin-polarised): 2.1 min on 16 vCPUs (Intel Xeon).", "HSE06 single point with a search for the band edges, on a denser k-mesh (14 atoms, 7×7×7 k-mesh, spin-polarised): 6.1 min on 16 vCPUs (Intel Xeon).", "Together these used 15 vCPU-hours."]}}